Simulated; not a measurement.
{"formula": "CoPSe", "space_group": "P2_1/c", "property": "refractive index and optical absorption", "method": {"name": "r²SCAN by independent particles, moved to HSE06's gap, without excitons, local fields, phonons or spin–orbit coupling", "program": "dft", "known_error": "In our tests on 54 crystals with direct gaps over 1.2 eV, it missed the refractive index measured below the gap by 3% on average, while Abbe numbers were about a quarter too high, and absorption near the edge was often only half the measured."}, "notes": ["The onsets share the error of HSE06's gap. In our tests on eight compounds of Cr, Fe, Co or Ni without moments, HSE06's gap was always wider than the measured one, by 0.5 to 2.3 eV, about as much as it lay above plain r²SCAN's.", "Coordinates of k are in the reciprocal axes of the conventional cell."], "caution": "Some of these results are doubtful; see the notes after them.", "structure": {"cell": {"a": 5.786, "b": 5.572, "c": 5.731, "beta": 104.89}, "sites": [["Co", "4e", 0.2349, 0.0142, 0.2462], ["P", "4e", 0.1357, 0.1251, 0.8602], ["Se", "4e", 0.3453, 0.6244, 0.1564]], "relaxed_in": "r²SCAN", "starting_structure": "a calculated one from the Alexandria database"}, "values": {"refractive_index_at_long_wavelengths": 3.99, "electronic_permittivity": 15.9, "refractive_index_at_589_nm": 5.11, "refractive_index_at_589_nm_by_polarisation": {"at 39° from c": 4.94, "along b": 4.95, "at 24° from a": 5.43}, "birefringence_at_long_wavelengths": 0.229, "birefringence_at_589_nm": 0.493, "abbe_number": null, "onset_of_direct_absorption_at_1_per_μm_eV": 1.58, "onset_above_band_gap_eV": 0.64, "onset_of_direct_absorption_at_10_per_μm_eV": 2.09, "direct_absorption_at_589_nm_per_μm": 10, "efficiency_of_an_ideal_solar_cell_0.5_μm_thick_by_direct_absorption_percent": 15.2}, "ground_state": {"method": "r²SCAN", "program": "dft", "energy_above_hull_meV_per_atom": 0, "magnetic_order": "none"}, "notes_on_the_results": {"notes": ["Every transition is moved up by 0.73 eV, which makes the least direct gap 1.53 eV, as in HSE06. The band gap in HSE06 is 0.95 eV, and without phonons nothing is absorbed between the two.", "The transition across r²SCAN's least direct gap, at a point near k = (0.37, 0.14, −0.34), is weak: its Kane energy 2|p|²/m is 0.03 eV, as a mean over polarisations. The first transition at that point whose mean Kane energy is 1 eV or more lies 2.12 eV higher.", "Some polarisation reaches 1 per μm at 1.55 eV, and at 1.73 eV all of them do, a spread of 0.18 eV. The first polarisation lies at 35° from c and the last at 51° from c, 86° apart.", "Up to 9 eV, the mean ε₂, smoothed by 0.1 eV, has a peak of 23 at 3.4 eV.", "Light of 589 nm lies above the direct gap, so the index there is the real part of a complex one, which we haven't tested and which can change fast with the wavelength. The mean index rises by 0.3165 from 656 to 486 nm, for an Abbe number of 13.0, which doesn't count, since the crystal absorbs at or near those wavelengths.", "Sunlight (AM1.5G) offers 51.0 mA/cm² above the band gap of 0.95 eV, of which a film 500 nm thick on a mirror, with no reflection at its front, absorbs 25.6 by direct transitions. With only the radiative loss of a perfect absorber with that gap, a film's efficiency would be 15.2%. With so indirect a gap a real film also absorbs with a phonon's help, as silicon does, and could be far more efficient.", "If this gap lies between the filled and the empty d levels of Co, HSE06 may overstate it, since in pyrite it sets such levels over 1 eV farther apart than GW does (Zhang and Jiang, 2021, Front. Chem. 9, 747972). The onsets would then be too high, and the index too low.", "The remaining notes are on the crystal's structure and ground state.", "In r²SCAN, a gap as narrow as this crystal's is often half the real one, or less."]}, "run_times": {"this_property": ["HSE06 single point with band energies (12 atoms, 90 k-points, bands at 8 k-points): 50 s on 16 vCPUs (Intel Xeon).", "HSE06 single point (12 atoms, 90 k-points): 43 s on 16 vCPUs (Intel Xeon).", "r²SCAN single point with independent-particle optics (12 atoms, 180 k-points, 45-point k-mesh for the optics, 134 bands, k·p interpolation between the k-points): 2.3 min on 4 vCPUs (Intel Xeon).", "r²SCAN single point with independent-particle optics (12 atoms, 180 k-points, 1 k-point for the optics, 37 empty bands): 72 s on 4 vCPUs (Intel Xeon).", "Together these used 39 vCPU-minutes."]}}